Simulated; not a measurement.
{"formula": "CdPdF6", "space_group": "R-3", "property": "point defect", "of": {"defect": "Y on Cd's site"}, "method": {"name": "HSE06 supercell at one k-point, with the atoms held where r²SCAN left them after a search in PBEsol, and corrected for its size", "program": "VASP 6.6.1, with our DFT code for the band gap and the permittivities, and pydefect 0.10.1 for the correction"}, "notes": ["Charges from +1 to −1 were calculated, in a supercell of 64 atoms whose images lie 10.2 Å apart. There, at one mean-value k-point, away from Γ, VASP relaxed nine defect structures with PBEsol, and then, with r²SCAN, the best at each charge that the defect held. A relaxation stops, often at its first step in the second functional, once it is predicted to gain under 4 meV more in the first or 8 meV in the second, and that gain is counted. One that runs out of steps may have up to 50 meV left. The size correction (after Kumagai and Oba) uses a static permittivity of 5.4 to 6.2 by axis.", "Only the nearest neighbours are listed, so longer bonds may be left out.", "In such a compound of Pd, HSE06's gap may be too wide as well as too narrow, and the levels' depths err with it.", "The remaining notes are on the crystal's structure and ground state.", "In our tests on compounds of Rh, Ir, Pd, Pt or Au with oxygen or a halogen, the gap in r²SCAN was typically 30 to 50% narrower than HSE06's, which may itself be too wide."], "caution": "Some of these results are doubtful; see the notes after them.", "values": {"host_band_gap_eV": 4.08, "stable_charges": [1, 0], "further_charges_may_be_stable": true, "transition_levels": [{"charges": "+1/0", "above_valence_band_eV": 2.98, "below_conduction_band_eV": 1.1}]}, "structure": {"cell": {"a": 5.085, "c": 14.476}, "sites": [["Cd", "3a", 0, 0, 0], ["Pd", "3b", 0, 0, 0.5], ["F", "18f", 0.0217, 0.3673, 0.0892]], "relaxed_in": "r²SCAN", "starting_structure": "a calculated one from the Materials Project"}, "ground_state": {"method": "r²SCAN", "program": "our DFT code", "energy_above_hull_meV_per_atom": 0, "magnetic_order": "none"}, "notes_on_the_results": {"notes": ["VASP then ran HSE06 on two of the defect's structures and on the perfect cell, with the atoms held. Those are the states that were stable in r²SCAN or might become so, and the hybrid hasn't tested any other charge. The valence-band top is the perfect cell's highest level, moved by r²SCAN's step from its k-point to the true top, and the gap of 4.1 eV is HSE06's by our DFT code.", "As the Fermi level rises through the gap, the defect's charge goes from +1 to 0. (+1/0) lies 2.98 eV above the valence-band top and 1.10 eV below the conduction-band bottom. No negative state was found to be stable in the gap (but no starting structure put a second electron into the first one's distortion).", "Counting from the valence-band top, the study from r²SCAN's energies, in the same gap, has (+1/0) at 2.33 eV. That study's energy at a charge of 0 isn't plain r²SCAN's, whose self-interaction tends to spread a carrier. The trapped electron's energy is taken from its orbital, as calculated in the same structure without that carrier.", "At a charge of +1, it has 6 F at 2.19 Å, where Cd had 6 F at 2.23 Å. At a charge of 0, with one unpaired electron and 72% of the atoms' spin on one Pd, it has 6 F at 2.07 to 2.23 Å, where Cd had 6 F at 2.23 Å.", "At a charge of 0, HSE06 leaves a force of 0.9 eV/Å, net of any in the perfect cell, on an atom, so that state might gain up to some tenths of an eV by relaxing. With self-interaction taken out, the study in r²SCAN traps an electron 1.75 eV from the conduction-band bottom, at a charge of 0. Methods can differ by half an eV or more on such a carrier, even on one structure.", "At a charge of −1 the extra electrons spread widely from each of the search's usual starting structures that settled in PBEsol, whose conduction band lies too low. So three distorted starting structures were relaxed again at a k-point where that band lies 0.06 eV higher. None gave a settled structure with those electrons localised in the gap. A DX centre isn't ruled out."], "on_the_method": {"known_error": "Twenty donors' levels were 0.13 eV from measured ones on average, but the eight deeper than 0.1 eV were 0.3 off and the worst 1.2."}}, "run_times": {"this_property": ["Our DFT code, r²SCAN single point (8 atoms, 98 k-points): 5 s on 4 vCPUs (Intel Xeon).", "Our DFT code, HSE06 single point with band energies (8 atoms, 98 k-points, bands at 1 k-point): 40 s on 16 vCPUs (Intel Xeon).", "Our DFT code, r²SCAN single point with band energies (8 atoms, 196 k-points, bands at 4 k-points): 10 s on 4 vCPUs (Intel Xeon).", "Our DFT code, r²SCAN DFPT Γ-point phonons, permittivity and Born charges with their ground state (8 atoms, 162 k-points, further k-points of its own for the field's response): 20 s on 16 vCPUs (Intel Xeon).", "pydefect, finite-size charge corrections, 14 runs: 1 to 4 s each on 4 vCPUs, summing to 33 s.", "Its runs, timed or not, include those on the perfect crystal, and the semilocal search for the defect's structures."]}}